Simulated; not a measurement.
{"formula": "Ta5Si3", "space_group": "I4/mcm", "property": "phonon spectrum", "method": {"name": "harmonic phonons by finite displacements in r²SCAN", "program": "The DFT code for the forces and phonopy 4.13 for the interpolation, with our own scripts for the force constants and sums", "known_error": "In our tests on crystals that r²SCAN makes metals without moments, the entropy at 298 K was typically 2% from the measured one and at worst 13% too low (13 crystals), the highest optical frequency at Γ, without any longitudinal shift, typically 4% and at worst 14% (14), and the zone's boundary wasn't tested."}, "notes": ["The force constants are from frozen waves at 4 distinct wavevectors, on a superlattice that is at least 13 Å across.", "The electrons are smeared by 0.15 eV, which weakens any anomaly that comes from the Fermi surface.", "The sums over the modes are given whether or not the crystal survives to each temperature, and leave out anharmonicity, thermal expansion and the electrons' part.", "The k-points can move a metal's low modes far: in our tests a denser mesh raised one by half in one metal, and made a large imaginary one real in another.", "An instability that the Fermi surface causes between the calculated wavevectors could be missed, as could a weak one to a uniform strain.", "The Debye temperature is that of a Debye spectrum with the same mean frequency, and can lie far from the usual one, which rests on the sound waves.", "The dispersion's lines are in the reciprocal axes of the conventional cell, and run from Γ up to the wave that doubles the primitive cell. A point with * is interpolated, which is least sure for the lowest branches, and can make a real mode imaginary.", "Wavevectors q are in the reciprocal axes of the conventional cell.", "The values leave out spin–orbit coupling."], "caution": "The crystal's structure or ground state is in some doubt; see the notes after the results.", "structure": {"cell": {"a": 6.526, "c": 11.865}, "sites": [["Ta", "4c", 0, 0, 0], ["Ta", "16l", 0.1651, 0.6651, 0.1499], ["Si", "4a", 0, 0, 0.25], ["Si", "8h", 0.3703, 0.8703, 0]], "relaxed_in": "r²SCAN", "starting_structure": "a measured one from the Crystallography Open Database"}, "values": {"has_imaginary_modes": false, "highest_frequency_cm-1": 491, "optical_frequencies_at_gamma_cm-1": [115, 116, 116, 121, 121, 121, 126, 126, 126, 126, 127, 129, 133, 137, 138, 141, 143, 148, 151, 173, 173, 173, 173, 174, 175, 185, 185, 296, 300, 360, 360, 360, 360, 369, 369, 374, 374, 396, 402, 410, 427, 448, 448, 479, 490], "frequencies_at_zone_boundary_cm-1": {"q = (0, 0, 1)": [83, 83, 92, 92, 102, 102, 107, 120, 124, 126, 127, 128, 128, 135, 138, 139, 140, 142, 142, 142, 149, 149, 149, 158, 160, 166, 182, 182, 186, 186, 300, 303, 363, 363, 364, 364, 369, 369, 373, 373, 393, 395, 410, 425, 448, 448, 479, 489], "q = (1/2, 0, 1/2)": [84, 84, 90, 90, 114, 114, 121, 121, 124, 124, 126, 126, 128, 128, 135, 135, 140, 140, 141, 141, 153, 153, 156, 156, 172, 172, 176, 176, 181, 181, 299, 299, 360, 360, 364, 364, 365, 365, 374, 374, 397, 397, 426, 426, 438, 438, 489, 489], "q = (1/2, 1/2, 0)": [93, 94, 102, 102, 109, 112, 114, 120, 123, 124, 126, 129, 131, 132, 133, 139, 139, 140, 141, 143, 150, 151, 152, 153, 156, 168, 171, 183, 192, 193, 297, 300, 359, 360, 361, 361, 363, 366, 374, 376, 394, 396, 426, 430, 433, 435, 487, 490]}, "dispersion_cm-1": {"(ζ, 0, 0)": {"ζ = 0": [0, 0, 0, 115, 116, 116, 121, 121, 121, 126, 126, 126, 126, 127, 129, 133, 137, 138, 141, 143, 148, 151, 173, 173, 173, 173, 174, 175, 185, 185, 296, 300, 360, 360, 360, 360, 369, 369, 374, 374, 396, 402, 410, 427, 448, 448, 479, 490], "ζ = 1/2*": [79, 81, 95, 107, 110, 113, 116, 118, 121, 122, 123, 128, 130, 132, 133, 134, 137, 140, 141, 143, 144, 151, 164, 165, 171, 171, 172, 173, 181, 182, 298, 300, 360, 361, 363, 363, 365, 367, 371, 375, 397, 398, 425, 426, 437, 438, 488, 489], "ζ = 1": [83, 83, 92, 92, 102, 102, 107, 120, 124, 126, 127, 128, 128, 135, 138, 139, 140, 142, 142, 142, 149, 149, 149, 158, 160, 166, 182, 182, 186, 186, 300, 303, 363, 363, 364, 364, 369, 369, 373, 373, 393, 395, 410, 425, 448, 448, 479, 489]}, "(ζ, ζ, 0)": {"ζ = 0": [0, 0, 0, 115, 116, 116, 121, 121, 121, 126, 126, 126, 126, 127, 129, 133, 137, 138, 141, 143, 148, 151, 173, 173, 173, 173, 174, 175, 185, 185, 296, 300, 360, 360, 360, 360, 369, 369, 374, 374, 396, 402, 410, 427, 448, 448, 479, 490], "ζ = 1/4*": [61, 63, 94, 101, 116, 116, 118, 118, 120, 122, 126, 127, 129, 131, 135, 137, 138, 139, 139, 145, 145, 146, 162, 165, 167, 170, 173, 178, 185, 189, 297, 300, 359, 360, 361, 362, 365, 367, 373, 374, 397, 399, 419, 431, 435, 443, 484, 491], "ζ = 1/2": [93, 94, 102, 102, 109, 112, 114, 120, 123, 124, 126, 129, 131, 132, 133, 139, 139, 140, 141, 143, 150, 151, 152, 153, 156, 168, 171, 183, 192, 193, 297, 300, 359, 360, 361, 361, 363, 366, 374, 376, 394, 396, 426, 430, 433, 435, 487, 490]}, "(0, 0, ζ)": {"ζ = 0": [0, 0, 0, 115, 116, 116, 121, 121, 121, 126, 126, 126, 126, 127, 129, 133, 137, 138, 141, 143, 148, 151, 173, 173, 173, 173, 174, 175, 185, 185, 296, 300, 360, 360, 360, 360, 369, 369, 374, 374, 396, 402, 410, 427, 448, 448, 479, 490], "ζ = 1/2*": [45, 45, 73, 107, 107, 112, 116, 116, 124, 125, 125, 127, 130, 132, 132, 134, 134, 136, 142, 146, 148, 153, 161, 161, 169, 172, 179, 179, 185, 185, 298, 302, 361, 361, 362, 362, 369, 369, 374, 374, 396, 397, 410, 426, 448, 448, 479, 489], "ζ = 1": [83, 83, 92, 92, 102, 102, 107, 120, 124, 126, 127, 128, 128, 135, 138, 139, 140, 142, 142, 142, 149, 149, 149, 158, 160, 166, 182, 182, 186, 186, 300, 303, 363, 363, 364, 364, 369, 369, 373, 373, 393, 395, 410, 425, 448, 448, 479, 489]}}, "density_of_states": {"bin_width_cm-1": 25, "percent_of_modes": [0, 0, 1, 5, 14, 24, 11, 7, 0, 0, 0, 3, 1, 0, 16, 5, 2, 7, 0, 4]}, "mean_frequency_cm-1": 231, "mean_frequency_by_element_cm-1": {"Ta": 143, "Si": 377}, "debye_temperature_of_the_mean_frequency_K": 443, "widest_gap_cm-1": 103, "branch_groups": [{"branches": 30, "range_cm-1": [0, 193], "kinetic_energy_percent": {"Ta": 97}}, {"branches": 2, "range_cm-1": [296, 303], "kinetic_energy_percent": {"Si": 94}}, {"branches": 8, "range_cm-1": [359, 376], "kinetic_energy_percent": {"Si": 95}}, {"branches": 2, "range_cm-1": [393, 402], "kinetic_energy_percent": {"Si": 93}}, {"branches": 4, "range_cm-1": [410, 448], "kinetic_energy_percent": {"Si": 94}}, {"branches": 2, "range_cm-1": [479, 491], "kinetic_energy_percent": {"Si": 98}}], "zero_point_energy_meV_per_atom": 43.0, "vibrational_free_energy_meV_per_atom": {"50 K": 43, "100 K": 40, "200 K": 26, "298 K": 1, "600 K": -113, "1000 K": -324}, "vibrational_entropy_J_per_K_mol_atoms": {"50 K": 2.0, "100 K": 8.2, "200 K": 19.4, "298 K": 27.7, "600 K": 44.0, "1000 K": 56.5}, "isochoric_heat_capacity_J_per_K_mol_atoms": {"50 K": 5.3, "100 K": 12.6, "200 K": 19.4, "298 K": 22.0, "600 K": 24.1, "1000 K": 24.6}, "isochoric_specific_heat_at_298_K_J_per_g_K": 0.178, "mean_on_site_force_constant_N_per_m": {"Ta": 248, "Si": 245}, "rms_displacement_along_one_axis_at_298_K_Å": {"Ta": 0.052, "Si": 0.057}, "rms_displacement_along_one_axis_at_0_K_Å": {"Ta": 0.027, "Si": 0.042}, "rms_displacement_by_axis_at_298_K_Å": {"Ta": {"c": 0.053, "perpendicular to c": 0.052}, "Si": {"c": 0.061, "perpendicular to c": 0.055}}}, "measured": ["Measured: heat capacity 181.34 J/(mol K) (298.15 K).", "Measured: heat capacity 181.34 J/(mol K), or 22.668 J/(K·mol of atoms) (298.15 K).", "Measured: standard entropy 280.75 J/(mol K) (298 K)."], "ground_state": {"method": "r²SCAN", "program": "dft", "energy_above_hull_meV_per_atom": 0, "magnetic_order": "none"}, "notes_on_the_results": {"notes": ["The zone's boundary is listed only where a wave doubles the cell. The softest mode there has 93% of its kinetic energy on Ta, and moves the atoms mostly perpendicular to c.", "The remaining notes are on the crystal's structure and ground state.", "Learned potentials relaxed some other structures of this formula and put them higher, and DFT didn't calculate them, so one may still be lower."]}, "run_times": {"this_property": ["r²SCAN single point (16 atoms, 6×6×6 k-mesh): 11 s on 4 vCPUs (AMD EPYC).", "r²SCAN single point, 35 runs: from 13 s (16 atoms, 6×6×6 k-mesh) to 91 s (32 atoms, 108 k-points) on 16 vCPUs, summing to 27 min.", "phonopy, phonon spectrum and thermal properties from given force constants (16 atoms): 2 s on 4 vCPUs (AMD EPYC).", "phonopy, phonon density of states from given force constants (16 atoms): 2 s on 4 vCPUs (AMD EPYC).", "phonopy, phonon dispersion from given force constants (16 atoms): 2 s on 4 vCPUs (AMD EPYC).", "Together these used 7.1 vCPU-hours."]}}